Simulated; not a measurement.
{"formula": "RbKMnBr4", "space_group": "P2_1/m", "property": "band gap", "method": {"name": "HSE06, without phonons or spin–orbit coupling", "program": "dft"}, "notes": ["Whether the gap is direct is judged in the zone of the magnetic cell, which is twice as large as the crystal's primitive cell and folds its bands.", "Excitations within a partly filled d shell can absorb light far below this gap.", "The remaining notes are on the crystal's structure and ground state.", "r²SCAN+U+rVV10 can choose the wrong magnetic order, or give one to a crystal that really has none."], "values": {"band_gap_eV": 4.86, "gap_type": "direct", "least_direct_gap_eV": 4.86, "sizes_of_the_largest_moments_within_atomic_spheres_μB": {"Mn": 4.4}}, "structure": {"cell": {"a": 7.4, "b": 7.42, "c": 9.276, "beta": 108.46}, "sites": [["Rb", "2e", 0.2362, 0.25, 0.4342], ["K", "2e", 0.2785, 0.25, 0.946], ["Mn", "2e", 0.7228, 0.25, 0.8065], ["Br", "2e", 0.9158, 0.25, 0.081], ["Br", "2e", 0.9141, 0.25, 0.6281], ["Br", "4f", 0.5084, 0.0073, 0.25]], "relaxed_in": "r²SCAN+U+rVV10 (U = 1.7 eV on Mn)", "starting_structure": "a calculated one from the Alexandria database"}, "ground_state": {"method": "r²SCAN+U+rVV10", "program": "dft", "energy_above_hull_meV_per_atom": 28, "band_gap_eV": 4.23, "magnetic_order": "antiferromagnetic"}, "notes_on_the_results": {"on_the_method": {"known_error": "We have no test on such salts of divalent manganese, and in our tests on ten ionic halides without moments, to which it gave 4 to 6 eV, HSE06 was 1.1 to 2.6 eV narrower than the measured band gap."}}, "run_times": {"this_property": ["HSE06 single point with band energies (28 atoms, 9 k-points, bands at 7 k-points, spin-polarised): 51 s on 32 vCPUs (Intel Xeon)."]}}